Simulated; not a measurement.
{"formula": "Cd2PoSe", "space_group": "P-4m2", "property": "band gap", "method": {"name": "HSE06, without phonons or spin–orbit coupling, but for the values that name the coupling", "program": "dft", "known_error": "We have no test against measurement on compounds of Po or At, and in our tests on 56 of Tl, Pb or Bi, HSE06 without spin–orbit coupling missed the measured gap by 0.5 eV on average, and was usually too wide."}, "notes": ["The change that spin–orbit coupling makes to the gap is from HSE06 made self-consistent with it.", "In our tests on 16 gaps under 4 eV, HSE06 with the coupling was 0.2 eV narrower than measured on average, and it can be 1 eV narrower in an ionic crystal.", "The remaining notes are on the crystal's structure and ground state.", "Nearly all the compounds of Po from which the hull is built are copies of like elements' compounds, so a missing competing phase is likelier than usual."], "caution": "Some of these results are doubtful; see the notes after them.", "values": {"band_gap_eV": 0.52, "gap_type": "direct", "valence_top_at": "Γ", "conduction_bottom_at": "Γ", "least_direct_gap_eV": 0.52, "band_gap_with_spin_orbit_eV": 0.0}, "structure": {"cell": {"a": 4.527, "c": 6.402}, "sites": [["Cd", "2g", 0, 0.5, 0.2761], ["Po", "1a", 0, 0, 0], ["Se", "1c", 0.5, 0.5, 0.5]], "relaxed_in": "r²SCAN+rVV10", "starting_structure": "a guess, made by putting other elements into another crystal's structure, with its cell estimated from like compounds, by learned potentials and a fit to DFT's volumes"}, "ground_state": {"method": "r²SCAN+rVV10", "program": "dft", "energy_above_hull_meV_per_atom": 30, "band_gap_eV": 0.17, "band_gap_with_spin_orbit_eV": 0.0, "magnetic_order": "none"}, "notes_on_the_results": {"notes": ["With the coupling, any gap is under 0.05 eV."]}, "run_times": {"this_property": ["HSE06 single point with band energies, 2 runs (4 atoms, 108 k-points): 12 s (bands at 1 k-point) and 37 s (bands at 3 k-points) on 16 vCPUs.", "HSE06+SOC single point with band energies (4 atoms, 108 k-points, bands at 1 k-point): 2.9 min on 16 vCPUs (Intel Xeon).", "Together these used 59 vCPU-minutes."]}}